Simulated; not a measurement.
{"formula": "BiIrS", "space_group": "P2_13", "property": "point defect", "of": {"defect": "S vacancy"}, "method": {"name": "HSE06 supercell at one k-point, with the atoms held where r²SCAN left them after a search in PBEsol, and corrected for its size", "program": "VASP 6.6.1, with our DFT code for the band gap and the permittivities, and pydefect 0.10.1 for the correction", "known_error": "Seven anion vacancies' levels were 0.5 eV from measured ones on average."}, "notes": ["This method has missed carriers that trap themselves on low-spin Co in its oxides, so it may miss one on Ir here, and a level near a band edge may in truth be deeper.", "The remaining notes are on the crystal's structure and ground state.", "Without spin–orbit coupling, the gap in r²SCAN of a compound of Pb, Bi or Po can be far wider than the real one, as it is in PbTe and Bi₂Te₃.", "With spin–orbit coupling a gap in r²SCAN is usually too narrow, so it needn't be nearer the real one than the gap without."], "caution": "Some of these results are doubtful; see the notes after them.", "structure": {"cell": {"a": 6.185}, "sites": [["Bi", "4a", 0.3711, 0.3711, 0.3711], ["Ir", "4a", 0.0217, 0.0217, 0.0217], ["S", "4a", 0.6175, 0.6175, 0.6175]], "relaxed_in": "r²SCAN", "starting_structure": "a calculated one from the Materials Project"}, "values": {"host_band_gap_eV": 1.4}, "ground_state": {"method": "r²SCAN", "program": "our DFT code", "energy_above_hull_meV_per_atom": 0, "magnetic_order": "none"}, "notes_on_the_results": {"notes": ["Charges from +2 to −2 were calculated, in a supercell of 48 atoms whose images lie 10.7 Å apart. There, at one mean-value k-point, away from Γ, VASP relaxed 14 defect structures with PBEsol, and then, with r²SCAN, the best at each charge that the defect held. A relaxation stops, often at its first step in the second functional, once it is predicted to gain under 4 meV more in the first or 8 meV in the second, and that gain is counted. One that runs out of steps may have up to 50 meV left. The size correction (after Kumagai and Oba) uses a static permittivity of 26.", "VASP then ran HSE06 on two of the defect's structures and on the perfect cell, with the atoms held. Those are the states that were stable in r²SCAN or might become so, and the hybrid hasn't tested any other charge. The valence-band top is the perfect cell's highest level, moved by r²SCAN's step from its k-point to the true top, and the gap of 1.4 eV is HSE06's by our DFT code. These values leave out spin–orbit coupling, which narrows the ground state's gap by 0.18 eV.", "A carrier is widely spread in the hybrid. In so small a cell its exchange with itself and the size correction then make its level too deep, so that isn't settled.", "As the Fermi level rises through the gap, the defect's charge seems to go from 0 to −1. (0/−1) isn't settled, and came out 1.07 eV above the valence-band top and 0.34 eV below the conduction-band bottom. No positive state was found to be stable in the gap.", "Counting from the valence-band top, the study from r²SCAN's energies, in the same gap, has (0/−1) at 1.18 eV.", "At a charge of 0, its 3 nearest Ir (at first 2.46 Å away) move about 0.1 Å outwards, and its nearest Bi (at first 2.64 Å away) moves about 0.5 Å inwards. At a charge of −1, with one unpaired electron and 58% of the atoms' spin on four Ir, its 3 nearest Ir (at first 2.46 Å away) move about 0.1 Å outwards, and its nearest Bi (at first 2.64 Å away) moves about 0.5 Å inwards.", "At a charge of −1 a carrier has a wide orbital, which in so small a cell gains up to 0.14 eV too much by exchange with itself, so it may be bound that much less."]}, "run_times": {"this_property": ["Our DFT code, r²SCAN single point (12 atoms, 54 k-points): 10 s on 4 vCPUs (AMD EPYC).", "Our DFT code, HSE06 single point with band energies (12 atoms, 54 k-points, bands at 4 k-points): 89 s on 16 vCPUs (AMD EPYC).", "Our DFT code, r²SCAN single point with band energies (12 atoms, 5×5×5 k-mesh, bands at 4 k-points): 10 s on 4 vCPUs (AMD EPYC).", "Our DFT code, r²SCAN DFPT Γ-point phonons, permittivity and Born charges with their ground state (12 atoms, 5×5×5 k-mesh, further k-points of its own for the field's response): 46 s on 16 vCPUs (AMD EPYC).", "pydefect, finite-size charge corrections, 15 runs: 2 s each on 4 vCPUs, summing to 30 s.", "Its runs, timed or not, include those on the perfect crystal, and the semilocal search for the defect's structures."]}}